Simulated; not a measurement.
{"formula": "CsLiPbBr4", "space_group": "P2_1/m", "property": "orbital make-up of the electronic states", "method": {"name": "r²SCAN+rVV10, with Löwdin's projections of the states", "program": "our DFT code", "known_error": "In our tests on 61 crystals, our DFT code and VASP agreed within 0.05 eV on a centre and 1 point on a share nine times in ten, but another choice of orbitals often changes a share by 10 to 60% of itself, and typically moves a centre by 0.1 eV, or by 0.3 for an early metal's d and 0.7 for a metal's p."}, "notes": ["Our DFT code projects the states on free atoms' orbitals, made orthogonal by Löwdin's method, and our own script averages over energy, so counts and shares are approximate.", "A shell's centre is the mean energy of the middle 80% of its filled states, over all its element's atoms, and its marks are the means around their 10% and 90% points. Its count includes its share of the bonds, so a formally empty shell has one too.", "Energies are from the valence-band top, and states are counted down to −17 eV. A shell may have gaps between its marks, so its centre is a mean and needn't be a level. Weight in a distant band can pull a mark far out, and the centre too.", "The shares of the highest filled and the lowest empty state are means over any states that are degenerate with them. Those within 0.3 eV can differ, since a flatter band nearby can outweigh that state.", "The rest of the states lies in shells that aren't named, such as most elements' outer s, or in no orbital, as between the atoms. Most metals' empty p shells aren't projected on, so their neighbours' counts and shares take in part of that weight.", "The empty d shell of Cs isn't projected on, so the other atoms' shares take in part of that weight.", "These states are calculated without spin–orbit coupling, which would split Br 4p, Cs 5p and Pb 6p.", "The remaining notes are on the crystal's structure and ground state.", "Without spin–orbit coupling, the gap in r²SCAN+rVV10 of a halide of Tl or Pb is typically about 10% too narrow.", "With spin–orbit coupling a gap in r²SCAN+rVV10 is usually too narrow, so it needn't be nearer the real one than the gap without."], "values": {"filled_shells": {"Cs 5p": {"electrons_per_atom": 6.0, "centre_eV": -6.85, "lower_mark_eV": -7.0, "upper_mark_eV": -6.7}, "Pb 6s": {"electrons_per_atom": 2.0, "centre_eV": -6.36, "lower_mark_eV": -7.1, "upper_mark_eV": -0.8}, "Pb 6p": {"electrons_per_atom": 1.3, "centre_eV": null, "lower_mark_eV": null, "upper_mark_eV": -1.5}, "Br 4p": {"electrons_per_atom": 5.6, "centre_eV": -1.32, "lower_mark_eV": -2.5, "upper_mark_eV": -0.5}}, "shares_within_0.3_eV_of_the_valence_band_top_percent": {"Br 4p": 87, "Pb 6s": 12, "the rest": 1}, "shares_within_0.3_eV_of_the_conduction_band_bottom_percent": {"Pb 6p": 75, "Br 4p": 14, "the rest": 11}, "shares_of_the_highest_filled_state_percent": {"Br 4p": 87, "Pb 6s": 12, "the rest": 1}, "shares_of_the_lowest_empty_state_percent": {"Pb 6p": 75, "Br 4p": 13, "the rest": 12}}, "structure": {"cell": {"a": 6.832, "b": 7.347, "c": 9.822, "beta": 111.6}, "sites": [["Cs", "2e", 0.2438, 0.25, 0.4396], ["Li", "2e", 0.7087, 0.25, 0.8167], ["Pb", "2e", 0.2763, 0.25, 0.9517], ["Br", "2e", 0.9003, 0.25, 0.6506], ["Br", "2e", 0.9371, 0.25, 0.073], ["Br", "4f", 0.4644, 0.509, 0.7833]], "relaxed_in": "r²SCAN+rVV10", "starting_structure": "a calculated one from the Alexandria database"}, "ground_state": {"method": "r²SCAN+rVV10", "program": "our DFT code", "energy_above_hull_meV_per_atom": 31, "magnetic_order": "none"}, "notes_on_the_results": {"notes": ["Part of Pb 6p lies far down, among the s bands, which pull its lower mark down to −13.0 eV, and can pull its centre too, which comes out at −3.27 eV, so neither is given as a value.", "The highest energy at which Cs 5p holds most of the states is −6.70 eV, with no empty range between that and the next filled states."]}, "run_times": {"this_property": ["Our DFT code, r²SCAN+rVV10 single point with density of states (14 atoms, 48 k-points, 432-point k-mesh for the density of states): 54 s on 16 vCPUs (Intel Xeon)."]}}